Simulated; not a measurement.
{"formula": "Sr3Pt2In3", "space_group": "C2/m", "property": "optical response and colour of a metal", "method": {"name": "r²SCAN", "program": "dft", "known_error": "In our tests on 21 metals, its reflectance near 633 nm missed the measured one by 4 percentage points in the median, but by 19 to 28 in copper, TiN and AuAl₂, and in an earlier test by 38 in VN."}, "notes": ["The spectrum is that of independent particles, without local fields or spin–orbit coupling. The free electrons' damping isn't calculated, but taken as 0.1 eV. The transitions between bands are smeared by 0.1 eV, and their lifetimes, which would smooth peaks and dips, are left out.", "A reflectance is a flat surface's at normal incidence, and the colour is that of its mirror reflection in daylight. They and ε are means over polarisations. The film is free-standing and has that mean ε, and the sunlight is AM1.5G. The sphere is far smaller than the wavelength, and a value for a range is a mean over photon energy.", "The lowest plasmon is taken as the first energy at which ε₁ rises through zero with an ε₂ under 2, or under 5 if that zero is sharp. The strongest peak of energy loss can lie far higher. Over 8 eV ε₁ often grazes zero, so the plasmon can be many eV wide, and another zero could have counted. Its energy hasn't been tested against measurement."], "values": {"unscreened_plasma_energy_of_free_electrons_eV": 3.91, "least_unscreened_plasma_energy_over_polarisations_eV": 3.18, "polarisation_of_plasmon_and_onset": "in the direction in which the crystal conducts best", "lowest_plasmon_eV": 10.55, "interband_onset_eV": null, "reflectance_percent": {"450 nm": 48, "550 nm": 59, "633 nm": 61, "650 nm": 63}, "permittivity_at_633_nm": {"ε1": -7.1, "ε2": 10}, "interband_ε2": {"0.5 eV": 71, "0.75 eV": 46, "1 eV": 35, "1.25 eV": 23, "1.5 eV": 17, "2 eV": 10, "3 eV": 5.9, "5 eV": 4.6}, "plasmonic_quality_−ε1/ε2_at_633_nm": 0.7, "colour_CIELAB": {"L*": 81, "a*": -2, "b*": 8, "C*": 9}, "sunlight_absorbed_by_an_opaque_piece_percent": 37, "daylight_through_a_10_nm_film_percent": 39, "width_of_hyperbolic_range_eV": 0.0, "absorption_of_a_small_sphere_in_water_um2_per_um3": {"400 to 700 nm": 31, "700 to 1350 nm": 5.6}, "mean_interband_ε2_from_800_to_2500_nm": 36}, "structure": {"cell": {"a": 17.959, "b": 4.574, "c": 5.676, "beta": 101.24}, "sites": [["Sr", "2a", 0, 0, 0], ["Sr", "4i", 0.1625, 0, 0.5776], ["Pt", "4i", 0.22, 0, 0.1012], ["In", "2d", 0, 0.5, 0.5], ["In", "4i", 0.3586, 0, 0.9316]], "relaxed_in": "r²SCAN", "starting_structure": "a calculated one from the Alexandria database"}, "ground_state": {"method": "r²SCAN", "program": "dft", "energy_above_hull_meV_per_atom": 67, "magnetic_order": "none"}, "notes_on_the_results": {"notes": ["The free electrons' plasma energy is 3.91 eV (4.5 along b, 4.0 nearly perpendicular to the bc plane and 3.2 at 5° from c). The plasmon is given for light polarised in the direction in which the crystal conducts best. With the transitions between bands, the lowest plasmon lies at 10.55 eV, where that polarisation's ε₁ rises through zero and ε₂, with the free electrons' part, is 0.83.", "For light polarised in the direction in which the crystal conducts best, the ε₂ of the transitions between bands is already over 1 at 0.3 eV, the lowest energy that is looked at, so no onset is given. A clear window, in which it stays under 1 just above the plasmon, is looked for only where the plasmon lies under 5 eV.", "At 633 nm, by axis, ε is −12 + 10i along b, −6.2 + 9.9i at 23° from a and −3.7 + 11i at 35° from c. Depending on the polarisation, the reflectance runs from 55 to 71%, a contrast of 16 points.", "The absorption of a small sphere of it in water has no strong, clear peak between 0.5 and 5 eV, but rises to 93 μm² per μm³ by 5 eV. The sphere's plasmon needs ε₁ near −3.5 and a small ε₂.", "From 2.92 eV to 4.60 eV, ε₁ is negative for one polarisation and positive for another, and that is the widest of several such stretches. But to count as hyperbolic it has to be larger in size than ε₂ in both, and no such range is 0.05 eV wide. Within that stretch it comes nearest at 3.36 eV, where ε is −2.2 + 4.9i along b and 1.5 + 5.8i at 47° from c."]}, "run_times": {"this_property": ["r²SCAN single point with independent-particle optics (8 atoms, 280 k-points, 140-point k-mesh for the optics, 142 bands, k·p interpolation between the k-points): 3.4 min on 4 vCPUs (Intel Xeon)."]}}